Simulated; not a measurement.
{"material": "P4₂/mnm TaO₂(100) on Fm-3m CoSi₂(111)", "family": "joints between two conductors", "design": {"substrate": "CoSi2", "film": "TaO2", "fit": 1}, "method": "One abrupt interface between two stoichiometric slabs in vacuum, at 0 K, with the film strained to the substrate. Indices are on the axes of each space group's standard setting. Each crystal was relaxed beforehand in r²SCAN+rVV10 in VASP. The learned potential PET-MAD ranked its faces and endings, and with D3 chose the arrangement, and but for magnetic metals and some other magnets set the film's thinning and inner displacements and each slab's far face, which DFT holds as they are. r²SCAN+rVV10 in our DFT code (PAW, 480 eV, dipole correction) relaxed up to 6 Å on each side of the interface, and the same atoms of each slab alone, for up to three pairs of endings. The values are those of the pair with the highest work of separation less the cost of its two cuts, which is the potential's less what the bare slabs gain in DFT. That pair's bare film is then compared, by its shape, with a table, made once beforehand, of the substrates that this library's calculations relaxed for the same cut of its face. Here the most like of them lies clearly above the lowest in a cell that tiles this one, of those with no more paired anions. So the film is also started from that lowest slab, strained to fit, and relaxed and run in the same way as the search's. It ends 0.06 J/m² lower, so the work of separation, the film's bare levels and the contact potential are that film's.", "check_against_measurements": {"summary": "The works were compared with published values for 30 pairs. The 6 pairs of solid elements, whose values rest on estimated surface energies, were 0.27 J/m² off (root mean square), but the 24 of a metal on a carbide, nitride or boride, mostly measured as liquid drops and then raised by 28% (the median by which the solid metals' calculated surface energies exceed their liquids' measured surface tensions), were 1.3 J/m² too high on average, and their differences hardly beat predicting none (1.15 against 1.26 J/m²). The work functions of 41 faces, nearly all of elements, were 0.31 eV off, and 0.11 eV too low on average. Works between other compounds, and the distance, are unchecked. About a fifth of the library was added after this comparison: most of its magnets, ordered alloys and semimetals, every crystal of over 24 atoms, and those with Pr, Nd or a noble gas.", "properties": {"work of separation": {"bar": "missed, with an error in a change of 1.18 J/m², against a bar of 0.45 and 1.44 for predicting no change", "least_change_taken_as_resolved": "1.45 J/m²"}, "contact potential": {"bar": "missed, with an error in a change of 0.41 eV, against a bar of 0.30 and 0.82 for predicting no change", "least_change_taken_as_resolved": "0.45 eV"}}}, "warnings": ["Nothing tests how far the two crystals would react in time, or whether this interface could be grown. Other faces, endings or oxygen contents can give very different values."], "caution": "Some of these results are doubtful; see the notes after them.", "substrate": {"formula": "CoSi2", "space_group": "Fm-3m", "lattice_lengths_A": [5.308, 5.308, 5.308], "face": "(111)", "cells_in_the_ending": 1, "outer_planes_before_relaxing": "Si, Co at 0.8 Å, Si at 1.5 Å", "on_the_relaxed_bare_face": "each element's outermost atom lies at a depth of 0.0 Å for Si and 0.7 Å for Co", "bare_work_function_eV": 5.23}, "film": {"formula": "TaO2", "space_group": "P4_2/mnm", "lattice_lengths_A": [4.948, 4.948, 2.853], "face": "(100)", "cells_in_the_ending": 1, "outer_planes_before_relaxing": "O, Ta at 1.1 Å, O at 2.1 Å, O at 2.5 Å", "on_the_relaxed_bare_face": "each element's outermost atom lies at a depth of 0.0 Å for O and 1.0 Å for Ta", "note": "The lattice lengths are the unstrained crystal's, and the bare levels the strained film's.", "bare_work_function_eV": 4.3}, "fit": "6 cells of TaO₂(100) on 7 of CoSi₂(111), with [01-3] along [2-31], in 85.4 Å² and 174 atoms; the film is strained by +0.5% and +0.4% in the plane and −0.5% along its normal", "values": {"work_of_separation_J_per_m2": 1.3, "shortest_distance_across_A": 1.71, "contact_potential_eV": -0.93}, "standard_errors": {}, "definitions": {"work_of_separation_J_per_m2": "The energy to part the interface into two relaxed slabs, with the film still strained.", "shortest_distance_across_A": "The shortest distance between an atom of the substrate and one of the film.", "contact_potential_eV": "The film's work function less the substrate's, on the bare faces that join."}, "search": ["the learned potential PET-MAD, with D3's dispersion, relaxed 32 placings, and has a work of separation of 1.15 J/m² for this one, against its own bare slabs", "CoSi₂ ends, before relaxing and in one cell of its face, in Si, Co at 0.8 Å, Si at 1.5 Å", "TaO₂ ends, before relaxing and in one cell of its face, in O, Ta at 1.1 Å, O at 2.1 Å, O at 2.5 Å"], "other_endings": [], "bonding": "shortest distance across 1.71 Å (O–Si, the film's atom first); contacts within 1.17 times their covalent radii and 0.7 Å of both atoms' shortest: O–Si 5.9 per nm² at 1.71–1.75 Å, O–Co 1.2 per nm² at 2.07 Å, Ta–Co 5.9 per nm² at 2.56–3.08 Å, Ta–Si 3.5 per nm² at 2.58–2.82 Å", "structure": {"cell_A": [[-1.877, 9.751, 0.0], [-7.507, -6.501, 0.0], [0.0, 0.0, 38.4]], "symbols": "Si Co Si Si Co Si Si Co Si Si Co Si Si Co Si Si Co Si Si Co Si Si Co Si Si Co Si Si Co Si Si Co Si Si Co Si Si Co Si Si Co Si Si Co Si Si Co Si Si Co Si Si Co Si Si Co Si Si Co Si Si Co Si Si Co Si Si Co Si Si Co Si Si Co Si Si Co Si Si Co Si Si Co Si O Ta O O Ta O O Ta O O Ta O O Ta O O Ta O O Ta O O Ta O O Ta O O Ta O O Ta O O Ta O O Ta O O Ta O O Ta O O Ta O O Ta O O Ta O O Ta O O Ta O O Ta O O Ta O O Ta O O Ta O O Ta O O Ta O O Ta O O Ta O O Ta O O Ta O", "substrate_atoms": 84, "positions_from_the_learned_potential_A": [[-5.64, -1.08, 7.43], [-5.63, -3.25, 8.04], [-3.76, -2.17, 8.82], [-5.63, -3.25, 10.34], [-3.76, -2.17, 11.12], [-5.63, -1.08, 11.88], [-3.8, -2.12, 13.37], [-5.64, -1.09, 14.2], [-5.62, -3.26, 14.95], [-5.59, -1.11, 16.45], [-5.51, -3.28, 17.33], [-3.37, -2.43, 17.71], [-7.51, 2.17, 7.43], [-7.51, -0.0, 8.04], [-5.63, 1.08, 8.82], [-7.51, 0.0, 10.34], [-5.64, 1.08, 11.12], [-7.51, 2.17, 11.88], [-5.62, 1.08, 13.42], [-7.5, 2.13, 14.25], [-7.46, -0.0, 15.02], [-7.43, 2.17, 16.52], [-7.4, -0.04, 17.46], [-5.6, 1.27, 17.94], [-3.76, 2.17, 7.43], [-3.76, -0.0, 8.04], [-1.88, 1.08, 8.82], [-3.76, 0.0, 10.34], [-1.88, 1.08, 11.12], [-3.76, 2.17, 11.88], [-1.86, 1.11, 13.4], [-3.74, 2.16, 14.22], [-3.76, -0.01, 14.98], [-3.67, 2.14, 16.5], [-3.73, -0.07, 17.28], [-1.85, 0.95, 17.9], [-5.64, 5.42, 7.43], [-5.63, 3.25, 8.04], [-3.76, 4.33, 8.82], [-5.63, 3.25, 10.34], [-3.76, 4.33, 11.12], [-5.63, 5.42, 11.88], [-3.75, 4.29, 13.4], [-5.69, 5.39, 14.08], [-5.62, 3.25, 14.92], [-5.59, 5.4, 16.3], [-5.51, 3.37, 17.23], [-3.6, 4.41, 17.69], [-7.51, -4.33, 7.43], [-0.0, -0.0, 8.04], [-7.51, 4.33, 8.82], [-0.0, 0.0, 10.34], [-7.51, 4.33, 11.12], [-7.51, -4.33, 11.88], [-7.54, 4.29, 13.4], [-7.49, -4.34, 14.21], [-9.35, 3.25, 14.97], [-7.36, -4.43, 16.48], [-9.31, 3.17, 17.35], [-7.37, 4.32, 18.07], [-1.88, 5.42, 7.43], [-1.88, 3.25, 8.04], [-7.51, -2.17, 8.82], [-1.88, 3.25, 10.34], [-7.51, -2.17, 11.12], [-1.88, 5.42, 11.88], [-7.52, -2.17, 13.42], [-1.91, 5.44, 14.29], [-1.84, 3.21, 14.97], [-1.59, 5.27, 16.52], [-1.74, 3.12, 17.29], [-7.27, -2.19, 18.13], [-1.88, -1.08, 7.43], [-3.76, 6.5, 8.04], [-1.88, 7.58, 8.82], [-3.76, 6.5, 10.34], [-1.88, 7.58, 11.12], [-1.88, -1.08, 11.88], [-1.85, 7.6, 13.4], [-1.88, -1.03, 14.17], [-3.85, 6.53, 14.56], [-1.8, -1.06, 16.41], [-3.53, 6.4, 16.67], [-1.96, 7.44, 17.79], [-2.05, 1.5, 30.97], [-2.68, 2.85, 29.73], [-4.55, -0.67, 29.0], [-3.72, 1.96, 28.41], [-3.64, 0.13, 27.35], [-5.44, 0.47, 26.37], [-2.59, 1.04, 25.96], [-2.72, 2.83, 24.89], [-4.67, -0.77, 23.97], [-3.81, 1.9, 23.45], [-3.64, 0.13, 22.41], [-5.39, 0.46, 21.7], [-2.48, 0.99, 21.04], [-2.53, 2.68, 19.87], [-4.7, -0.85, 19.53], [-5.8, -1.75, 30.97], [-6.44, -0.4, 29.73], [-0.8, 2.58, 29.0], [-7.47, -1.29, 28.41], [-7.39, -3.12, 27.35], [-1.69, 3.72, 26.37], [-6.34, -2.21, 25.96], [-6.47, -0.42, 24.89], [-0.96, 2.46, 23.93], [-7.59, -1.27, 23.52], [-7.51, -3.02, 22.5], [-1.71, 3.62, 21.44], [-6.47, -2.13, 21.09], [-6.57, -0.37, 20.01], [-0.84, 3.35, 19.05], [-2.05, 9.09, 30.97], [-0.81, 0.68, 29.73], [-4.55, 6.92, 29.0], [-1.84, -0.21, 28.41], [-3.64, 7.72, 27.35], [-3.56, -1.7, 26.37], [-2.59, 8.62, 25.96], [-0.84, 0.66, 24.89], [-4.69, 6.8, 23.93], [-1.89, -0.34, 23.45], [-3.57, 7.57, 22.42], [-3.41, -1.6, 21.71], [-2.6, 8.56, 20.93], [-0.58, 0.6, 20.11], [-5.03, 6.69, 19.33], [-5.8, 5.84, 30.97], [-4.56, -2.57, 29.73], [-8.3, 3.67, 29.0], [-5.6, -3.46, 28.41], [-7.39, 4.47, 27.35], [-7.32, -4.95, 26.37], [-6.34, 5.37, 25.96], [-4.59, -2.59, 24.89], [-8.46, 3.56, 23.91], [-5.74, -3.55, 23.49], [-7.35, 4.36, 22.38], [-7.29, -4.79, 21.55], [-6.54, 5.68, 21.11], [-5.09, -2.7, 19.71], [-7.84, 3.85, 19.7], [-7.68, 0.42, 30.97], [-8.31, 1.77, 29.73], [-2.67, 4.75, 29.0], [-1.84, 7.38, 28.41], [-1.76, 5.55, 27.35], [-3.56, 5.88, 26.37], [-8.22, -0.05, 25.96], [-8.35, 1.74, 24.89], [-2.84, 4.61, 23.89], [-1.89, 7.29, 23.49], [-1.82, 5.49, 22.39], [-3.76, 5.76, 21.53], [-8.35, -0.07, 20.93], [-8.24, 1.77, 19.83], [-3.19, 4.59, 19.36], [-3.92, 3.67, 30.97], [-4.56, 5.02, 29.73], [-6.43, 1.5, 29.0], [-5.6, 4.13, 28.41], [-5.52, 2.3, 27.35], [-7.32, 2.63, 26.37], [-4.47, 3.2, 25.96], [-4.59, 5.0, 24.89], [-6.54, 1.41, 23.96], [-5.71, 4.07, 23.56], [-5.6, 2.41, 22.37], [-7.48, 2.43, 21.69], [-4.32, 2.95, 20.89], [-4.98, 4.75, 20.32], [-6.14, 1.58, 19.57]], "relaxed_positions_A": [[-5.64, -1.08, 7.43], [-5.63, -3.25, 8.04], [-3.76, -2.17, 8.82], [-5.63, -3.25, 10.34], [-3.76, -2.17, 11.12], [-5.63, -1.08, 11.88], [-3.78, -2.09, 13.38], [-5.63, -1.06, 14.21], [-5.6, -3.24, 14.96], [-5.56, -1.12, 16.45], [-5.37, -3.28, 17.33], [-3.2, -2.54, 17.76], [-7.51, 2.17, 7.43], [-7.51, -0.0, 8.04], [-5.63, 1.08, 8.82], [-7.51, 0.0, 10.34], [-5.64, 1.08, 11.12], [-7.51, 2.17, 11.88], [-5.61, 1.07, 13.41], [-7.53, 2.13, 14.21], [-7.46, 0.01, 15.04], [-7.42, 2.12, 16.51], [-7.3, -0.02, 17.55], [-5.53, 1.3, 17.89], [-3.76, 2.17, 7.43], [-3.76, -0.0, 8.04], [-1.88, 1.08, 8.82], [-3.76, 0.0, 10.34], [-1.88, 1.08, 11.12], [-3.76, 2.17, 11.88], [-1.88, 1.14, 13.43], [-3.76, 2.17, 14.36], [-3.74, -0.03, 15.06], [-3.53, 2.0, 16.64], [-3.69, -0.21, 17.47], [-1.79, 0.91, 18.04], [-5.64, 5.42, 7.43], [-5.63, 3.25, 8.04], [-3.76, 4.33, 8.82], [-5.63, 3.25, 10.34], [-3.76, 4.33, 11.12], [-5.63, 5.42, 11.88], [-3.71, 4.3, 13.4], [-5.67, 5.44, 14.05], [-5.69, 3.3, 14.69], [-5.49, 5.39, 16.28], [-5.43, 3.24, 16.85], [-3.57, 4.31, 17.54], [-7.51, -4.33, 7.43], [-0.0, -0.0, 8.04], [-7.51, 4.33, 8.82], [-0.0, 0.0, 10.34], [-7.51, 4.33, 11.12], [-7.51, -4.33, 11.88], [-7.56, 4.31, 13.39], [-7.48, -4.33, 14.22], [-9.35, 3.26, 14.99], [-7.28, -4.41, 16.51], [-9.25, 3.18, 17.43], [-7.25, 4.27, 17.89], [-1.88, 5.42, 7.43], [-1.88, 3.25, 8.04], [-7.51, -2.17, 8.82], [-1.88, 3.25, 10.34], [-7.51, -2.17, 11.12], [-1.88, 5.42, 11.88], [-7.53, -2.16, 13.43], [-1.88, 5.44, 14.35], [-1.81, 3.22, 15.03], [-1.48, 5.25, 16.61], [-1.65, 3.08, 17.35], [-7.07, -2.14, 18.22], [-1.88, -1.08, 7.43], [-3.76, 6.5, 8.04], [-1.88, 7.58, 8.82], [-3.76, 6.5, 10.34], [-1.88, 7.58, 11.12], [-1.88, -1.08, 11.88], [-1.87, 7.59, 13.4], [-1.88, -1.01, 14.19], [-3.83, 6.54, 14.6], [-1.74, -1.08, 16.46], [-3.39, 6.37, 16.7], [-1.86, 7.42, 17.91], [-1.74, 1.67, 31.13], [-2.38, 3.02, 29.89], [-4.24, -0.5, 29.16], [-3.41, 2.13, 28.57], [-3.33, 0.3, 27.51], [-5.13, 0.64, 26.53], [-2.28, 1.21, 26.12], [-2.41, 3.0, 25.05], [-4.36, -0.61, 24.1], [-3.5, 2.01, 23.68], [-3.46, 0.36, 22.54], [-5.16, 0.61, 21.74], [-2.18, 1.17, 21.22], [-2.28, 2.8, 20.08], [-4.42, -0.79, 19.57], [-5.49, -1.58, 31.13], [-6.13, -0.23, 29.89], [-0.49, 2.75, 29.16], [-7.17, -1.12, 28.57], [-7.08, -2.95, 27.51], [-1.38, 3.89, 26.53], [-6.04, -2.05, 26.12], [-6.16, -0.25, 25.05], [-0.67, 2.63, 24.05], [-7.24, -1.13, 23.66], [-7.17, -2.9, 22.62], [-1.4, 3.85, 21.53], [-6.17, -1.95, 21.22], [-6.31, -0.24, 20.04], [-0.67, 3.42, 19.14], [-1.74, 9.26, 31.13], [-0.5, 0.85, 29.89], [-4.24, 7.09, 29.16], [-1.54, -0.04, 28.57], [-3.33, 7.89, 27.51], [-3.25, -1.53, 26.53], [-2.28, 8.79, 26.12], [-0.53, 0.83, 25.05], [-4.36, 6.94, 24.04], [-1.57, -0.15, 23.6], [-3.25, 7.88, 22.6], [-3.06, -1.38, 21.84], [-2.28, 8.74, 21.03], [-0.26, 0.75, 20.13], [-4.88, 6.66, 19.41], [-5.49, 6.01, 31.13], [-4.25, -2.4, 29.89], [-8.0, 3.84, 29.16], [-5.29, -3.29, 28.57], [-7.08, 4.64, 27.51], [-7.01, -4.78, 26.53], [-6.04, 5.54, 26.12], [-4.28, -2.42, 25.05], [-8.17, 3.7, 24.06], [-5.43, -3.35, 23.66], [-7.04, 4.49, 22.55], [-6.98, -4.65, 21.6], [-6.32, 5.82, 21.23], [-4.94, -2.62, 19.77], [-7.49, 4.03, 19.57], [-7.37, 0.59, 31.13], [-8.01, 1.93, 29.89], [-2.37, 4.92, 29.16], [-1.54, 7.54, 28.57], [-1.45, 5.72, 27.51], [-3.25, 6.05, 26.53], [-7.91, 0.12, 26.12], [-8.04, 1.91, 25.05], [-2.56, 4.79, 24.0], [-1.55, 7.46, 23.64], [-1.42, 5.65, 22.54], [-3.34, 6.01, 21.68], [-8.03, 0.11, 21.04], [-7.99, 1.93, 19.84], [-3.53, 4.27, 19.25], [-3.62, 3.84, 31.13], [-4.25, 5.18, 29.89], [-6.12, 1.67, 29.16], [-5.29, 4.29, 28.57], [-5.21, 2.47, 27.51], [-7.01, 2.8, 26.53], [-4.16, 3.37, 26.12], [-4.28, 5.16, 25.05], [-6.26, 1.56, 24.11], [-5.41, 4.27, 23.77], [-5.36, 2.58, 22.56], [-7.19, 2.64, 21.67], [-3.97, 3.18, 21.27], [-4.61, 5.0, 20.75], [-5.79, 1.7, 19.52]], "largest_force_eV_per_A": 0.045}, "notes_on_the_results": {"warnings": ["The crystals have begun to react or mix, and the values include that. These atoms have lost at least half of their shortest bonds to their own crystal, and are bonded to the other: 1 O of TaO₂ (from Ta to Si).", "The joined cell is the search's own, and wasn't started again from the lower bare film, so it may not be the lowest. A lower one would have a higher work, and could have another line-up and dipole.", "The comparison with measurements had each search's own bare slabs and joined cell, so it doesn't test a work that is found this way."]}, "run_times": ["structure search with the learned potential PET-MAD and D3 (174 atoms): 418 s on 16 vCPUs (AMD EPYC).", "r²SCAN+rVV10 relaxation of a slab in our DFT code, 4 runs (84 to 174 atoms): 70 to 1,484 s each on 16 vCPUs (AMD EPYC, Intel Xeon).", "r²SCAN+rVV10 single point of a slab in our DFT code, 3 runs (84 to 174 atoms): 105 to 533 s each on 16 vCPUs (AMD EPYC, Intel Xeon).", "r²SCAN+rVV10 relaxation of the film that starts from the table's slab in our DFT code (90 atoms): 150 s on 16 vCPUs (Intel Xeon).", "r²SCAN+rVV10 single point of the film that starts from the table's slab in our DFT code (90 atoms): 106 s on 16 vCPUs (Intel Xeon)."]}